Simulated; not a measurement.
{"property": "formation energy and charge levels of a defect in a 2D semiconductor or insulator", "host": "monolayer MoSe₂ (2H)", "formula": "MoSe2", "defect": "F on a site of Se beside a vacancy on a site of Se across the layer", "symbol": "F_Se–v_Se(across)", "series": ["Atoms on a site of Se, beside a vacancy on a site of Se across the layer, in monolayer MoSe₂, with what is put in changing", "Monolayers with F on the site of an anion beside a vacancy on the site of an anion across the layer, with the host changing"], "method": "Plane-wave PAW DFT in our DFT code, on a free-standing monolayer that repeats only in its plane, with no symmetry and no vibrations. r²SCAN+rVV10 made 74 rough relaxations in a cell of 48 sites at one k-point, from different sites, remade bonds, random moves and net spins, and from the lowest neutral shapes among 120 relaxations in a learned potential. The search had no starts from the learned potential PET-MAD. In 3,051 other cases its starts gave a neutral form over 0.1 eV (4% of a typical gap) below the other first starts' in 1.0%, and such a form of another defect in 2.4%. That test covered only neutral states. r²SCAN+rVV10 relaxed the lowest few at each charge in the main cell of 108 sites at Γ, and HSE06, which has no dispersion here, relaxed the lowest few of those, and each charge's shape at the next. r²SCAN+rVV10 also tried HSE06's lowest. rev-vdW-DF2 relaxed only r²SCAN+rVV10's lowest, or failing that HSE06's. Each of these three functionals has its own lattice, which is held. Forces were brought under 0.025 eV/Å. The charges from −2 to +2 were tried. The screened hybrid is a single point on HSE06's structure. It is r²SCAN with a share of exact exchange that follows the sheet's calculated screening, from 6% at short range to 100% at long range. Spin–orbit coupling is only in the values that name it, which are single points with any moment along the normal. Each listed charge's lowest state in the main cell was tested by our DFT code's search for lower electronic states. A charged cell is corrected to a lone defect by our own form of the dielectric-slab correction (after Komsa and others, Phys. Rev. X 4, 031044), with r²SCAN+rVV10's static polarisabilities and the far atoms' potentials.", "lab_check_and_known_error": "This kind missed its lab check for levels, sites and ionisation energies, and passed it for the type of doping. The levels were measured by tunnelling in Mo and W dichalcogenides on substrates, while these sheets are free, and are themselves uncertain by 0.1 to 0.35 eV. With spin–orbit shifts added, HSE06's one-electron levels missed 21 measured depths by 0.30 eV on average (14% of the gap, against a mark of 10%), mostly by being shallower, and ordered 87% of clearly different pairs rightly. Its charge transition levels missed 12 by 0.29 eV (15%), the screened hybrid's by 0.27 (14%), and both ordered only 55% rightly. HSE06 had the measured type of doping in 24 of 26 cases, and the site, shape or spin in 10 of 14, some of them measured on thicker crystals, and two hosts' ionisation energies missed by 3% on average. Before doubtful measurements were set aside those were 25 of 29, 10 of 15 and, for three hosts, 6%. No formation energy was checked against a measurement. In r²SCAN+rVV10, and mostly in Mo and W dichalcogenides, a cell about twice as large moved formation energies and levels by 0.02 eV on average (under 1% of the mean energy or gap), though a shallow carrier's can move by 0.2. In that functional VASP repeated 49 formation energies to 0.02 eV on average (0.7% of their mean size), and 99 levels to under 0.01 eV (0.3% of the gap). In 59 cases from across this kind, a search with three times the starts found an HSE06 state that was over 0.1 eV lower (4% of a typical gap) at 10 of 195 charges, by up to 0.85 eV, though at none in a Mo or W dichalcogenide.", "definitions": "A defect counts as named while its guests stay near their sites and no other atom leaves its own by most of a bond. Other defects of the same atoms, such as swaps, weren't searched in full. Charge transition levels are thermodynamic, between the lowest shapes and spins found at each charge, and include the weakly screened energy of charging a sheet in vacuum. Of the band gaps, only the screened hybrid's and G₀W₀'s have that energy too, so a level just beyond another method's edge (a negative depth) can be inside a free sheet's gap. The screened hybrid's depths can be a few tenths of an eV too large, as its gap is mostly wider than G₀W₀'s and lacks spin–orbit coupling. A substrate or a dielectric would narrow the gap, and make donors and acceptors shallower. A carrier spreads over the cell if its mean weight on the outer half of the atoms is over 60% of that on all. A charge that is only such a carrier isn't counted, and a method that doesn't hold a charge has no value for its levels. A defect that is positive at mid-gap acts as a donor, and one that is negative as an acceptor, while a neutral one may still be a deep trap. There two charges are given where a level lies within 0.1 eV, and a neutral defect's spread carrier counts as given up. The screening length is 2π times the in-plane polarisability. One-electron levels are Kohn–Sham eigenvalues above that method's valence band, aligned by the far atoms with no charge correction. They're among the ten bands on either side of the last filled one, less those that spread over the cell. Without spin or spin–orbit coupling each holds two electrons. HSE06's solid reservoirs have r²SCAN+rVV10's cells, which are scaled to its own minimum unless they hold layers, chains or molecules. In a limit that is rich in one of the host's elements, the monolayer sets the other's, and no further compound is considered. A method in which the monolayer is unstable against its elements has no such limits. Heights count from the bent sheet, and nearest atoms are in Å from the defect's middle, with z along the normal. Moments are Hirshfeld's. A small v is a vacancy.", "notes": ["At the charge +2, r²SCAN+rVV10 didn't hold a further hole at the defect.", "In HSE06 the level to the charge -2 lies well inside the conduction band, and isn't listed."], "host_values": {"lattice_constants_Å": {"HSE06": [3.281], "r²SCAN+rVV10": [3.304], "rev-vdW-DF2": [3.304]}, "bonds_in_HSE06_Å": {"Mo–Se": [2.51]}, "band_gap_eV": {"HSE06": 1.98, "screened hybrid": 2.44, "r²SCAN+rVV10": 1.57, "rev-vdW-DF2": 1.49, "r²SCAN+rVV10 with spin–orbit coupling": 1.46, "G₀W₀ from r²SCAN, on HSE06's structure": 2.18}, "valence_band_from_the_vacuum_eV": {"HSE06": -5.72, "screened hybrid": -5.99, "r²SCAN+rVV10": -5.58, "rev-vdW-DF2": -5.53, "r²SCAN+rVV10 with spin–orbit coupling": -5.48}, "static_screening_length_in_r²SCAN+rVV10_Å": 49.5, "carriers_trapped_by_the_perfect_sheet": {"about": "In the same cells and methods, the sheet with no defect was searched for a pair of holes or of electrons that traps itself, from joined atoms and broken bonds, and in HSE06 for a single carrier, from a few distortions. A positive depth means that they are lower trapped than in the band, and a negative one that the state is metastable. No barrier to trapping was calculated, and none of this was checked against a measurement.", "states": [{"carriers": "an electron", "structure_in_HSE06": "No bond is made or broken. The largest moment is 0.53 μB, on Mo.", "transition": "(0/-1)", "below_the_conduction_band_eV": {"HSE06": -0.29, "screened hybrid": -0.07}}]}, "formation_energy_eV_per_formula_unit": {"HSE06": -2.31, "r²SCAN+rVV10": -2.05, "rev-vdW-DF2": -1.85}}, "formation_energy_when_neutral_eV": {"from F₂ gas and solid Se (P3_121)": {"HSE06": 1.94, "r²SCAN+rVV10": 1.57, "rev-vdW-DF2": 1.58}, "on the two limits": "They are lower bounds, since a guest's own compounds with the host's elements may form first, which can raise them by several eV.", "Mo-rich, with F from F₂ gas": {"HSE06": -0.37, "r²SCAN+rVV10": -0.47, "rev-vdW-DF2": -0.27}, "Se-rich, with F from F₂ gas": {"HSE06": 1.94, "r²SCAN+rVV10": 1.57, "rev-vdW-DF2": 1.58}}, "energy_to_part_it_into_its_two_neutral_defects_eV": {"HSE06": 0.41, "r²SCAN+rVV10": 0.43, "rev-vdW-DF2": 0.41}, "charge_with_the_Fermi_level_at_mid_gap": {"HSE06": "0", "screened hybrid": "0", "r²SCAN+rVV10": "0", "rev-vdW-DF2": "0"}, "charges_stable_within_the_gap": {"HSE06": [1, 0, -1], "screened hybrid": [1, 0, -1]}, "charge_transition_levels": [{"transition": "(+1/0)", "from_the_vacuum_eV": {"HSE06": -5.11, "screened hybrid": -5.08, "r²SCAN+rVV10": -5.09, "rev-vdW-DF2": -5.02, "r²SCAN+rVV10 with spin–orbit coupling": -5.08}, "above_the_valence_band_eV": {"HSE06": 0.61, "screened hybrid": 0.9, "r²SCAN+rVV10": 0.49, "rev-vdW-DF2": 0.51, "r²SCAN+rVV10 with spin–orbit coupling": 0.4}, "below_the_conduction_band_eV": {"HSE06": 1.37, "screened hybrid": 1.54, "r²SCAN+rVV10": 1.08, "rev-vdW-DF2": 0.98, "r²SCAN+rVV10 with spin–orbit coupling": 1.06}}, {"transition": "(0/-1)", "from_the_vacuum_eV": {"HSE06": -4.14, "screened hybrid": -4.09, "r²SCAN+rVV10": -4.11, "rev-vdW-DF2": -4.04, "r²SCAN+rVV10 with spin–orbit coupling": -4.1}, "above_the_valence_band_eV": {"HSE06": 1.59, "screened hybrid": 1.89, "r²SCAN+rVV10": 1.47, "rev-vdW-DF2": 1.49, "r²SCAN+rVV10 with spin–orbit coupling": 1.38}, "below_the_conduction_band_eV": {"HSE06": 0.39, "screened hybrid": 0.54, "r²SCAN+rVV10": 0.1, "rev-vdW-DF2": 0.0, "r²SCAN+rVV10 with spin–orbit coupling": 0.08}}], "agreement_of_the_methods": "HSE06, r²SCAN+rVV10 and rev-vdW-DF2 agree on the sign of the formation energy from the elements, and span 0.37 eV, or 19% of the largest. HSE06, screened hybrid, r²SCAN+rVV10 and rev-vdW-DF2 agree on its charge at mid-gap. From the vacuum, the 4 functionals' (+1/0) levels span 0.09 eV, or 5% of HSE06's gap. From the vacuum, the 4 functionals' (0/-1) levels span 0.10 eV, or 5% of HSE06's gap.", "states": [{"charge": 1, "method": "HSE06", "net_spin_μB": 0, "structure": "One F lies 0.34 Å inwards from a site of Se, with 3 Mo at 2.15 Å. A site of Se is empty, and around it Mo–Mo is 2.98 Å, against 3.28 Å in the perfect sheet. The two sites are 3.30 Å apart, one above the other.", "Bader_charges_e": ["F -0.72"], "one_electron_levels_in_the_gap_eV": {"HSE06": ["1.39 (×2): empty, 70% on Mo, 29% on Se", "1.89: empty, 68% on Mo, 25% on Se, 8% on F"], "r²SCAN+rVV10 with spin–orbit coupling": ["0.86 (×2): empty", "0.90 (×2): empty", "1.30 (×2): empty"]}, "charge_correction_eV": 0.7, "nearest_atoms": ["F 0.00 0.00 1.33", "Mo 0.00 -1.72 0.04", "Mo -1.49 0.86 0.04", "Mo 1.49 0.86 0.04", "Se -1.59 2.72 -1.62", "Se 1.56 -2.74 -1.62", "Se 1.59 2.72 -1.62", "Se -3.16 0.02 -1.62", "Se -1.56 -2.74 -1.62", "Se 3.16 0.02 -1.62", "Se 1.58 -2.78 1.67", "Se 1.62 2.75 1.67", "Se -1.62 2.75 1.67", "Se -3.20 0.03 1.67", "Se -1.58 -2.78 1.67", "Se 3.20 0.03 1.67"]}, {"charge": 0, "method": "HSE06", "net_spin_μB": 1, "structure": "One F lies 0.34 Å inwards from a site of Se, with 3 Mo at 2.16 (×2) and 2.17 Å. A site of Se is empty, and around it Mo–Mo is 2.96 (×2) and 3.12 Å, against 3.28 Å in the perfect sheet. The two sites are 3.30 Å apart, one above the other.", "largest_moments_μB": ["Mo 0.63", "Mo 0.62", "Mo -0.25", "Mo -0.13"], "Bader_charges_e": ["F -0.73"], "one_electron_levels_in_the_gap_eV": {"HSE06": ["0.49: up, filled, 68% on Mo, 31% on Se", "1.75: up, empty, 75% on Mo, 25% on Se", "1.81 (×2): down, empty, 70% on Mo, 29% on Se"], "r²SCAN+rVV10 with spin–orbit coupling": ["0.58: filled", "1.23: empty", "1.26: empty", "1.31: empty", "1.40: empty"]}, "nearest_atoms": ["F -0.01 0.00 1.34", "Mo 1.47 0.85 0.03", "Mo -1.49 0.94 0.07", "Mo 0.08 -1.76 0.07", "Se 1.58 2.73 -1.62", "Se 3.15 0.01 -1.62", "Se -3.14 0.04 -1.59", "Se -1.53 -2.74 -1.59", "Se -1.59 2.76 -1.62", "Se 1.60 -2.76 -1.63", "Se 3.20 0.02 1.66", "Se 1.62 2.76 1.66", "Se -1.58 -2.78 1.68", "Se -3.20 0.02 1.68", "Se -1.62 2.81 1.70", "Se 1.63 -2.80 1.70"]}, {"charge": -1, "method": "HSE06", "net_spin_μB": 2, "structure": "One F lies 0.35 Å inwards from a site of Se, with 3 Mo at 2.17 Å. A site of Se is empty, and around it Mo–Mo is 3.05 Å, against 3.28 Å in the perfect sheet. The two sites are 3.30 Å apart, one above the other.", "largest_moments_μB": ["Mo 0.73", "Mo 0.73", "Mo 0.73", "Mo -0.15", "Mo -0.15", "Mo -0.15"], "Bader_charges_e": ["F -0.74"], "one_electron_levels_in_the_gap_eV": {"HSE06": ["0.80 (×2): up, filled, 72% on Mo, 27% on Se", "0.24: down, filled, 74% on Mo, 24% on Se"], "r²SCAN+rVV10 with spin–orbit coupling": ["0.12: filled", "0.88: filled", "0.94: filled"]}, "charge_correction_eV": 0.73, "nearest_atoms": ["F 0.00 0.00 1.34", "Mo 0.00 -1.76 0.07", "Mo -1.53 0.88 0.07", "Mo 1.53 0.88 0.07", "Se -1.59 2.73 -1.61", "Se 3.16 0.01 -1.61", "Se 1.59 2.73 -1.61", "Se -1.57 -2.74 -1.61", "Se 1.57 -2.75 -1.61", "Se -3.16 0.01 -1.61", "Se -1.61 -2.79 1.69", "Se 3.23 0.00 1.69", "Se -3.23 0.00 1.69", "Se -1.61 2.80 1.69", "Se 1.62 -2.80 1.69", "Se 1.61 2.80 1.69"], "next_states_found": [{"higher_by_eV": {"HSE06": 0.13}, "net_spin_μB": 0, "structure": "One F lies 0.35 Å inwards from a site of Se, with 3 Mo at 2.17 Å. A site of Se is empty, and around it Mo–Mo is 2.84 and 3.12 (×2) Å, against 3.28 Å in the perfect sheet. The two sites are 3.30 Å apart, one above the other. Of the host's atoms, these have drawn together: Mo–Mo from 3.28 to 2.84 Å. Its moments are opposed (a broken-symmetry state), so this isn't a true gap between multiplets."}]}], "run_times": ["r²SCAN+rVV10 single point in our DFT code (48 atoms): 16 s on 4 vCPUs (AMD EPYC).", "r²SCAN+rVV10 rough relaxations of the search, up to eight in turn, in our DFT code, 19 runs (47 atoms): 56 to 2,820 s each on 4 vCPUs (AMD EPYC, AMD EPYC 9755).", "relaxations with a learned potential, and not DFT (47 atoms): 3 s on one shared H100.", "r²SCAN+rVV10 single point in our DFT code, 6 runs (107 to 108 atoms): 47 to 209 s each on 16 vCPUs (AMD EPYC, AMD EPYC 9755).", "r²SCAN+rVV10 relaxation in our DFT code, 10 runs (107 atoms): 138 to 1,111 s each on 16 vCPUs (AMD EPYC 9755, Intel Xeon 6975P-C).", "HSE06 single point in our DFT code (108 atoms): 20 s on one H200.", "HSE06 relaxation in our DFT code, 8 runs (107 atoms): 13 to 121 s each on one H100.", "HSE06 search for a lower electronic state in our DFT code, 5 runs (107 atoms): 61 to 98 s each on one H100.", "r²SCAN+rVV10 search for a lower electronic state in our DFT code, 5 runs (107 atoms): 536 to 1,266 s each on 16 vCPUs (AMD EPYC 9755).", "screened hybrid single point in our DFT code (108 atoms): 43 s on one H200.", "screened hybrid single point with a search for a lower electronic state in our DFT code, 4 runs (107 atoms): 53 to 196 s each on one H100.", "rev-vdW-DF2 single point in our DFT code (108 atoms): 37 s on 16 vCPUs (AMD EPYC).", "rev-vdW-DF2 relaxation with a search for a lower electronic state in our DFT code, 4 runs (107 atoms): 140 to 579 s each on 16 vCPUs (AMD EPYC 9755).", "r²SCAN+rVV10 spin–orbit single point in our DFT code (108 atoms): 20 s on one H200.", "r²SCAN+rVV10 spin–orbit single point with a search for a lower electronic state in our DFT code, 4 runs (107 atoms): 23 to 64 s each on one H100."]}